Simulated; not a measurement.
{"formula": "La3CmO7", "space_group": "Cmcm", "property": "magnetic ordering temperature, exchange couplings and magnons", "method": {"name": "r²SCAN fit to collinear orders' energies, with a classical Monte Carlo", "program": "The DFT code and UppASD 6.0.2", "known_error": "Our tests had too few crystals with such spins to give its error."}, "notes": ["These values belong to the calculated collinear order, which may well not be the real one, and another order would have others.", "The couplings are from the energies of collinear orders, with the relaxed crystal held. 14 runs were made, in cells of up to 44 atoms. The k-meshes have 30 to 60 points.", "The Curie–Weiss temperature is much rougher than an ordering temperature, and can have the wrong sign where couplings compete.", "With the same couplings, quantum spins S would have mean-field and Curie–Weiss temperatures (S + 1)/S times as large as these classical ones.", "The remaining notes are on the crystal's structure and ground state.", "Nearly all the compounds of Cm from which the hull is built are copies of like elements' compounds, so a missing competing phase is likelier than usual.", "A partly filled 5f shell has several states in r²SCAN, and a calculation can end in one that is up to 0.1 eV per atom above the lowest, with another gap and another ranking of the magnetic orders.", "The ground state's moments on curium are the spins alone, without the orbital moments that spin–orbit coupling brings. The real moments on curium, and their order, may be quite different, or they may vanish.", "r²SCAN puts the filled 5f levels of curium too high and the empty ones too low, so the real gap may be much wider than r²SCAN's, as it was by 1.5 to 2 eV in our tests of three dioxides.", "r²SCAN can choose the wrong magnetic order, or give one to a crystal that really has none."], "caution": "Some of these results are doubtful; see the notes after them.", "values": {"curie_temperature_K": null}, "structure": {"cell": {"a": 7.821, "b": 11.23, "c": 8.085}, "sites": [["La", "4a", 0, 0, 0], ["La", "8g", 0.2329, 0.2661, 0.25], ["Cm", "4b", 0, 0.5, 0], ["O", "4c", 0, 0.1331, 0.25], ["O", "4c", 0, 0.413, 0.25], ["O", "4c", 0, 0.8715, 0.25], ["O", "16h", 0.2027, 0.3779, 0.5276]], "relaxed_in": "r²SCAN", "starting_structure": "a guess, made by putting other elements into another crystal's structure, with its cell estimated from like compounds, by learned potentials and a fit to DFT's volumes"}, "ground_state": {"method": "r²SCAN", "program": "dft", "energy_above_hull_meV_per_atom": 1, "magnetic_order": "ferromagnetic", "kind_of_order_is_decided_in_this_method": false}, "notes_on_the_results": {"notes": ["Because of the f moments of Cm, none of the figures below is given as a value.", "They are fitted to E = −Σ J e·e over pairs of unit vectors, so a positive J favours parallel spins. There are 5 couplings, out to 8.1 Å, which take in those of longer bonds. Of the couplings, 1 is too small to tell from none, and taken as none. The fit misses the energies by 0.06 meV per spin, where those energies span 4.4 meV per spin. So large a misfit could hide weak couplings that matter, so the results are rough. The spins are Cm 5.0 μB, by the orders' net moments. Spin–orbit coupling is left out, and the functional describes the f moments of Cm badly, so what follows may be far from the truth.", "The chief couplings in meV, each with the first atom's number of such neighbours: Cm–Cm +0.88 (4 at 6.84 Å), +0.12 (2 at 7.82 Å), +0.10 (8 at 7.95 Å), +0.15 (2 at 8.09 Å).", "All of one atom's couplings add up to: Cm +4.85 meV.", "In the model this order is stable against every small turn, so no spiral, canting or other order lies lower.", "In a classical Monte Carlo (UppASD) it orders at 14 K, against 19 K in mean field. The Curie–Weiss temperature is +19 K for these classical spins.", "Magnons, by UppASD's linear spin-wave theory without anisotropy: their band is 3.5 meV wide, and the stiffness D of ħω = Dq² is 14 meV Å², the geometric mean of three principal values that run from 6.5 to 27. That is an exchange stiffness A of 0.16 pJ/m.", "The remaining notes are on the crystal's structure and ground state.", "The magnetic order is undecided, since the lowest states are too close to rank with confidence.", "The gap depends on the order: in r²SCAN and on the same k-points, another state, with opposed spins and no net moment, has a gap that is 0.57 eV wider."]}, "run_times": {"this_property": ["r²SCAN single point, 14 runs (spin-polarised): from 26 s (22 atoms, 60 k-points) to 2.4 min (44 atoms, 36 k-points) on 16 vCPUs (Intel Xeon), summing to 16 min.", "UppASD, classical Heisenberg Monte Carlo temperature scan with the model's ground state and spin waves (2 spins and 16 couplings per cell, supercells of some thousands of spins): 17 s on 16 vCPUs (Intel Xeon).", "Together these used 4.2 vCPU-hours."]}}